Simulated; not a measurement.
{"formula": "Pt12Si5", "space_group": "I4/m", "property": "plasma frequency and Fermi velocity", "method": {"name": "r²SCAN", "program": "The DFT code and BoltzTraP2 26.3.1", "known_error": "In our tests on 28 metals, its plasma frequencies missed the measured ones by 13% in the median and were mostly too high, most of all in the magnets Fe and FeSn, at 1.7 and 2.6 times the measured."}, "notes": ["BoltzTraP2 interpolated the bands from 914 irreducible k-points. The sums over the Fermi surface are at 300 K, without spin–orbit coupling. The plasma frequency is Drude's, unscreened. All electrons are taken to have one mean free path λ, which isn't calculated. Correlations that make electrons heavier are left out.", "The remaining notes are on the crystal's structure and ground state.", "A real form can lie above another if it is made at high pressure or temperature. DFT can also misrank two forms, as r²SCAN puts rutile above anatase, and hcp Co above bcc."], "caution": "The crystal's structure or ground state is in some doubt; see the notes after the results.", "structure": {"cell": {"a": 9.53, "c": 5.527}, "sites": [["Pt", "8h", 0.0552, 0.3674, 0], ["Pt", "16i", 0.1217, 0.8255, 0.2499], ["Si", "2a", 0, 0, 0], ["Si", "8h", 0.1967, 0.5768, 0]], "relaxed_in": "r²SCAN", "starting_structure": "a calculated one from the Materials Project"}, "values": {"plasma_frequency_eV": 3.24, "rms_fermi_velocity_1e5_m_per_s": 4.0, "resistivity_times_mean_free_path_1e-16_ohm_m2": 20.1, "lowest_plasma_frequency_eV": 2.96, "highest_plasma_frequency_eV": 3.38, "resistivity_times_mean_free_path_along_best_axis_1e-16_ohm_m2": 18.6, "resistivity_times_mean_free_path_along_worst_axis_1e-16_ohm_m2": 23.9}, "ground_state": {"method": "r²SCAN", "program": "dft", "energy_above_hull_meV_per_atom": 122, "magnetic_order": "none"}, "notes_on_the_results": {"notes": ["The plasma frequency is 3.38 eV in the ab plane and 2.96 along c, with a root mean square of 3.24.", "The resistivity times λ is 18.6 × 10⁻¹⁶ Ω m² in the ab plane and 23.9 along c, with a harmonic mean of 20.1.", "The remaining notes are on the crystal's structure and ground state.", "Another structure of this formula, one from the Materials Project in space group P4/n, lies 30 meV per atom below the crystal."]}, "run_times": {"this_property": ["r²SCAN single point with band energies, 8 runs (17 atoms, 160 k-points): from 8 s (bands at 50 k-points) to 35 s (bands at 125 k-points) on 16 vCPUs (AMD EPYC), summing to 3.3 min.", "BoltzTraP2, band interpolation and Boltzmann transport, 4 runs (17 atoms, 7 bands): from 3 s (50 irreducible k-points) to 7 s (914 irreducible k-points) on 4 vCPUs (AMD EPYC), summing to 17 s.", "Together these used 54 vCPU-minutes."]}}